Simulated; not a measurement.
{"material": "amorphous Hf₅₀Si₂₃Lu₁₄Al₁₃ oxide", "nominal_atomic_percent": {"Al": 4.54, "Hf": 17.45, "Lu": 4.89, "O": 65.1, "Si": 8.03}, "how_its_cells_were_made": "The learned potential PET-MAD-S 1.6 cooled 6 melts of about 100 atoms (starting temperature 4300 to 4400 K) at 94 to 97 K/ps, with its pressure corrected to DFT's, to 45% of their starting temperature, and then to 300 K in a few ps. VASP, in r²SCAN+rVV10 without spin, then relaxed each glass's atoms and volume at 0 K. Springs kept the hot anions from pairing. So fast a quench leaves more disorder than a real glass has, and the composition may really crystallise or unmix.", "cell": "Number 5 of 6. One cell's values scatter about the glass's.", "atoms_in_the_cell": {"Al": 5, "Hf": 17, "Lu": 5, "O": 65, "Si": 8}, "structure": {"method": "A learned potential's quench, last relaxed in r²SCAN+rVV10 by our DFT code.", "cubic_cell_side_angstrom": 10.643, "positions_angstrom": {"Al": [[1.93, 8.83, 6.44], [1.21, 2.87, 2.57], [9.98, 3.74, 4.81], [8.27, 6.21, 9.58], [5.51, 7.67, 2.82]], "Hf": [[0.35, 6.67, 8.63], [3.86, 10.39, 8.77], [3.11, 3.15, 10.34], [2.14, 8.08, 3.63], [4.89, 10.46, 5.04], [0.05, 3.85, 0.17], [4.24, 2.47, 3.25], [3.59, 6.68, 8.63], [9.85, 8.16, 4.7], [9.31, 0.95, 0.8], [9.59, 8.39, 1.18], [8.04, 3.01, 2.59], [4.31, 2.35, 6.96], [7.04, 10.41, 2.78], [8.97, 0.44, 5.17], [0.66, 9.82, 9.24], [5.03, 7.0, 5.74]], "Lu": [[1.52, 1.09, 5.41], [2.9, 6.41, 1.09], [5.77, 4.8, 1.06], [6.16, 8.64, 0.01], [2.07, 0.08, 1.59]], "O": [[9.81, 5.34, 9.67], [0.27, 8.51, 2.95], [2.35, 10.32, 10.11], [3.88, 5.06, 10.14], [3.54, 1.77, 8.87], [1.96, 6.88, 9.85], [4.92, 0.57, 3.15], [2.46, 3.18, 6.71], [6.39, 7.8, 7.03], [5.55, 8.6, 4.53], [5.0, 5.66, 7.56], [8.87, 2.97, 0.66], [3.2, 2.08, 1.46], [8.13, 3.66, 4.66], [7.25, 7.31, 2.76], [2.12, 10.34, 7.51], [9.71, 0.44, 9.24], [6.88, 0.43, 4.74], [5.33, 0.14, 10.22], [5.08, 6.87, 1.17], [8.88, 1.15, 2.9], [3.12, 5.36, 5.38], [5.56, 3.22, 8.21], [9.11, 6.3, 4.27], [5.33, 2.85, 0.08], [2.86, 9.57, 4.96], [3.43, 7.8, 6.9], [7.02, 1.33, 1.34], [6.82, 5.21, 9.51], [7.63, 9.52, 8.58], [9.68, 6.49, 1.75], [8.68, 8.94, 6.23], [7.72, 4.95, 2.08], [4.41, 8.38, 9.32], [0.1, 10.11, 5.4], [2.73, 8.62, 1.82], [7.91, 7.45, 0.04], [10.24, 3.6, 3.06], [8.33, 0.96, 7.01], [8.62, 9.44, 3.7], [6.21, 5.63, 4.88], [5.55, 3.21, 5.5], [2.41, 3.63, 3.77], [1.7, 4.27, 1.18], [0.7, 8.4, 7.74], [0.12, 10.12, 0.79], [8.17, 9.83, 0.99], [7.37, 4.59, 6.96], [1.56, 1.24, 3.32], [5.71, 9.2, 1.95], [4.88, 0.33, 7.06], [4.11, 4.72, 2.5], [10.44, 8.12, 10.01], [1.87, 6.13, 3.03], [0.49, 1.96, 1.07], [1.07, 7.65, 5.35], [1.92, 5.65, 7.66], [7.43, 1.41, 9.51], [1.29, 3.31, 9.45], [8.75, 7.08, 8.08], [4.05, 6.89, 3.77], [10.23, 2.07, 5.35], [6.06, 3.16, 2.78], [0.42, 4.69, 5.79], [3.7, 1.55, 5.11]], "Si": [[8.43, 6.23, 2.78], [1.92, 4.67, 6.34], [6.17, 1.49, 10.58], [7.84, 8.31, 7.43], [8.22, 0.43, 8.48], [6.21, 4.66, 8.1], [3.06, 5.21, 3.7], [6.8, 4.25, 5.44]]}}, "density": {"method": "The volume that VASP's r²SCAN+rVV10 gave after the learned potential's quench.", "known_error": "It was 4% from the measured density (root mean square) in 45 oxide glasses and dense films.", "g_per_cm3": 7.31}, "thermal_conductivity": {"method": "Calculated by the harmonic theory of Allen and Feldman, in r²SCAN+rVV10 without spin, by our plane-wave PAW DFT code. That relaxed the cell's atoms again at its volume, to 0.003 eV/Å, and found its force constants by perturbation theory, at 500 eV and Γ. They were interpolated to 4×4×4 wavevectors, with the long-ranged forces of the Born charges. A mode's diffusivity sums its couplings to the others by the heat flux, and we gave that sum's delta function a Gaussian's standard deviation of 1.3 meV, which is four spacings of the lower half of the modes. The modes have Bose–Einstein statistics, and the structure is frozen at every temperature. Anharmonicity, the long free paths of sound waves, any electrons' heat and a film's interfaces are left out.", "known_error": "It usually reads low, and it failed its check on films. For about 55 bulk oxide glasses at room temperature, it gave a median 0.8 of the measured value, and 0.65 to 1.1 for eight in ten. About a quarter of those were measured as diffusivities, which we multiplied by our own heat capacities. For 19 oxide and nitride films the median was 0.8 too, but that range was 0.5 to 1.6, and it predicted the changes between one laboratory's films no better than assuming none. In–Zn and In–Ga–Zn oxides read 0.45 to 0.75, and no oxide of Hf or Zr could be checked. Other temperatures are nearly unchecked, and the cold values can be much lower still, as Si₃N₄'s was at 100 K.", "at_300_k_w_per_m_k": 0.74, "along_x_y_and_z_at_300_k_w_per_m_k": [0.741, 0.745, 0.733], "by_temperature_w_per_m_k": {"100 K": 0.35, "150 K": 0.489, "200 K": 0.598, "250 K": 0.68, "300 K": 0.74, "400 K": 0.817, "500 K": 0.862, "600 K": 0.89}}, "dielectric_response": {"method": "Perturbation theory in r²SCAN+rVV10 by our DFT code, on a shifted 2×2×2 mesh, with the ions' part from the harmonic modes at Γ. One soft mode can dominate that part in a cell.", "known_error": "These weren't themselves checked against measurements. In 356 oxide cells both constants were a median 2% above those of a method in VASP, whose static constant erred by about 25% against measured oxides. That one was 1.6 to 1.8 times too high for five of nine films with much La or Zr, and only 0.4 to 0.6 of the four highest measured constants, those of Nb₂O₅, SrTa₂O₆, LaLuO₃ and a bismuth borate.", "electronic_dielectric_constant": 3.68, "static_dielectric_constant": 14.2, "mean_born_charges_e": {"Al": 3.0, "Hf": 4.74, "Lu": 3.71, "O": -2.19, "Si": 3.56}}, "run_times": ["r²SCAN+rVV10 relaxation, perturbation theory with a field and Allen–Feldman sums in our DFT code (100 atoms): 699 s on 16 vCPUs (AMD EPYC)."]}